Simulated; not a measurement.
{"formula": "LiHgSBr", "space_group": "Pmma", "property": "Bader charges", "method": {"name": "r²SCAN+rVV10, with Bader's analysis of the density", "program": "our DFT code", "known_error": "In our tests on over 100 crystals, our DFT code's and VASP's mean charges of an element differed by 0.01 e in the median, and by about 0.3 e at most, in perchlorates, where our DFT code's match a calculation with all the electrons."}, "notes": ["A Bader charge is not an oxidation state: in a salt it's usually smaller, and in an alloy it also counts how the atoms share the space.", "Our own script averages the atoms' charges, and gives any maximum of the density on a bond between two like atoms of a non-metal or metalloid to those atoms.", "The values leave out spin–orbit coupling.", "The remaining notes are on the crystal's structure and ground state.", "The gap in r²SCAN+rVV10 is typically 20 to 30% too narrow, by our tests."], "structure": {"cell": {"a": 10.081, "b": 4.377, "c": 9.202}, "sites": [["Li", "4i", 0.0912, 0, 0.283], ["Hg", "2b", 0, 0.5, 0], ["Hg", "2f", 0.25, 0.5, 0.7234], ["S", "4j", 0.0161, 0.5, 0.7441], ["Br", "2e", 0.25, 0, 0.0565], ["Br", "2e", 0.25, 0, 0.4872]], "relaxed_in": "r²SCAN+rVV10", "starting_structure": "a calculated one, made by putting other elements into a structure from the Materials Project or the Crystallography Open Database and relaxing it with the learned potential PET-OMat"}, "values": {"mean_charges_e": {"Li": 0.89, "Hg": 0.6, "S": -0.73, "Br": -0.76}, "mean_basin_volumes_Å3": {"Li": 3.8, "Hg": 25.2, "S": 32.3, "Br": 40.1}}, "ground_state": {"method": "r²SCAN+rVV10", "program": "our DFT code", "energy_above_hull_meV_per_atom": 38, "magnetic_order": "none"}, "run_times": {"this_property": ["Our DFT code, r²SCAN+rVV10 single point with Bader charges (16 atoms, 108 k-points): 14 s on 16 vCPUs (Intel Xeon)."]}}